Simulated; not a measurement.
{"formula": "Ti3Ni2Pd3", "space_group": "Immm", "property": "relaxed structure and formation energy", "method": {"name": "r²SCAN", "program": "dft", "known_error": "On alloys and other crystals with few anions or none in our tests, it missed measured formation enthalpies by 0.05 eV per atom and volumes by 1.5% on average. Its competing phases and elements may have used any of our builds. Put on one zero, their energies agreed within 0.13 meV per atom in nine of ten, but about one magnetic run in fifty ended in another state."}, "notes": ["A learned potential took the relaxation's first steps, and DFT finished it. No distortion of lower symmetry was looked for, except any that an order of spins or orbitals brings, so the crystal may be unstable against one.", "The hull is built from a list of measured and predicted phases of these elements, in the same method. Most of those were relaxed by a learned potential and then loosely by DFT, which in a few left the potential's cell as it was.", "In our tests the cohesive energies of 22 transition metals missed by 0.4 eV per atom on average, and a compound carries its elements' errors in proportion.", "The states at the Fermi level are averaged over about 0.1 eV.", "A label such as Ti1 counts that element's sites, in the structure's order.", "The formation energy is relative to ω-Ti (lower in r²SCAN than its usual form), ferromagnetic fcc Ni and fcc Pd (ferromagnetic in r²SCAN, unlike the real metal; the moments lower that metal by about 10 meV per Pd atom).", "Our list of phases has no other structure of this formula, so none was compared.", "r²SCAN can give a metal moments that are too large, or that the real one lacks, and can choose the wrong order."], "caution": "Some of these results are doubtful; see the notes after them.", "structure": {"cell": {"a": 3.689, "b": 3.871, "c": 15.767}, "sites": [["Ti", "2a", 0, 0, 0], ["Ti", "4j", 0.5, 0, 0.3569], ["Ni", "4i", 0, 0, 0.2509], ["Pd", "2c", 0.5, 0.5, 0], ["Pd", "4j", 0.5, 0, 0.1288]], "relaxed_in": "r²SCAN", "before_relaxation": {"source": "a calculated one from the Alexandria database", "space_group": "Immm", "cell": {"a": 3.69, "b": 3.92, "c": 15.996}, "sites": [["Ti", "2a", 0, 0, 0], ["Ti", "4j", 0.5, 0, 0.356], ["Ni", "4i", 0, 0, 0.2502], ["Pd", "2c", 0.5, 0.5, 0], ["Pd", "4j", 0.5, 0, 0.1271]]}}, "values": {"formation_energy_eV_per_atom": -0.494, "energy_above_hull_meV_per_atom": 61, "cohesive_energy_eV_per_atom": 4.95, "band_gap_eV": 0.0, "states_at_fermi_level_per_eV_per_atom": 0.71, "unenhanced_sommerfeld_coefficient_mJ_per_K2_per_mol_of_atoms": 1.68, "density_g_per_cm3": 8.56, "volume_Å3_per_atom": 14.07, "magnetic_order": "antiferromagnetic", "kind_of_order_is_decided_in_this_method": false, "net_moment_μB_per_formula_unit": 0.0, "dimensions_of_bonding": 3, "is_polar": false, "nearest_neighbours_Å": {"Ti–Ni": 2.49, "Ni–Pd": 2.67, "Ti–Pd": 2.67}, "neighbours": {"Ti1": "8 Pd (4 at 2.67 and 4 at 2.74 Å) and 4 Ti at 2.97 Å [cuboctahedron]", "Ti2": "4 Ni (2 at 2.49 and 2 at 2.58 Å), 6 Pd (4 at 2.68 and 2 at 2.91 Å) and 2 Ti at 2.97 Å [cuboctahedron]", "Ni": "4 Ti (2 at 2.49 and 2 at 2.58 Å), 4 Pd (2 at 2.67 and 2 at 2.71 Å) and 4 Ni at 2.67 Å [cuboctahedron]", "Pd1": "8 Ti (4 at 2.67 and 4 at 2.91 Å) and 4 Pd at 2.81 Å [cuboctahedron]", "Pd2": "4 Ni (2 at 2.67 and 2 at 2.71 Å), 6 Ti (4 at 2.68 and 2 at 2.74 Å) and 2 Pd at 2.81 Å [cuboctahedron]"}, "lowest_mixture_of_other_formulas": [{"formula": "Ti3Pd5", "space_group": "P4/mmm", "share_of_atoms": 0.455, "formation_energy_eV_per_atom": -0.63, "structure_is_from": "the Materials Project"}, {"formula": "Ti2Ni2Pd", "space_group": "P4/mbm", "share_of_atoms": 0.455, "formation_energy_eV_per_atom": -0.498, "structure_is_from": "Alexandria"}, {"formula": "TiNi3", "space_group": "P6_3/mmc", "share_of_atoms": 0.091, "formation_energy_eV_per_atom": -0.465, "structure_is_from": "the Materials Project"}], "energy_above_that_mixture_meV_per_atom": 61}, "notes_on_the_results": {"notes": ["The magnetic order is undecided, since the lowest states are too close to rank with confidence."]}, "run_times": {"relaxation_and_ground_state": ["The learned potential PET-OMat, first guess at the structure, which DFT may not use (8 atoms): 9 s on 4 vCPUs (AMD EPYC).", "r²SCAN single point, 6 runs (8 atoms): from 9 s (72 k-points, spin-polarised) to 38 s (400 k-points, spin-polarised, light settings) on 4 vCPUs (Intel Xeon), summing to 2.1 min.", "r²SCAN single point, 6 runs (spin-polarised): from 10 s (16 atoms, 160 k-points, light settings) to 43 s (16 atoms, 400 k-points) on 16 vCPUs, summing to 2.0 min.", "r²SCAN relaxation (8 atoms, 320 k-points, spin-polarised, 6 steps): 14 s on 16 vCPUs (AMD EPYC).", "r²SCAN single point with band energies (16 atoms, 400 k-points, bands at 282 k-points, spin-polarised): 90 s on 16 vCPUs (Intel Xeon).", "Together these used 68 vCPU-minutes."]}}